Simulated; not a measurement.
{"formula": "ZnMnO2", "space_group": "Pna2_1", "property": "spontaneous polarisation and its reversal", "method": {"name": "r²SCAN+U (U = 1.7 eV on Mn), by the Berry phase along a path from a relaxed non-polar structure, at 0 K", "program": "The DFT code, with our own scripts for that structure, the path, the branch and the barrier", "known_error": "In our tests on 22 ferroelectric phases, the polarisation at 0 K was typically 28% from the one measured at finite temperature and usually too high, by half or more in all five with barriers under 5 meV per atom. At worst it was 6.6 times the measured one in SrBi₂Ta₂O₉ and 3.5 times in Sn₂P₂S₆, or 1.9 and 2.3 times other published values, which we took up only after seeing those misses. No measurement tests the barrier or the field."}, "notes": ["The polarisation is the change from the reference, a non-polar structure halfway to the reversed crystal, on the one branch that the Berry phase follows over 7 points of a path from there to the crystal, which are interpolated and not relaxed. It is the charge that this route carries, and one that moves other atoms, or turns whole molecules, can give another size or the opposite sign.", "The reference was relaxed with its symmetry held, and is given with its own axes, origin and order of sites.", "The shifts of the crystal's sites run from the reference to the crystal, and are measured from the mean of the O atoms.", "The ideal field comes from the path's steepest slope of the energy against the polarisation, with the whole crystal turning over at once. Real crystals switch at far lower fields, by moving the walls between domains, if they don't break down first.", "Of six far references that were found, DFT was given only the two that a learned potential, PET-OMat, chose after relaxing each itself. No value here is the potential's.", "References were sought only in the crystal's primitive cell. An antipolar order that needs a larger cell wasn't tried, and could lie far lower, even below the crystal.", "The remaining notes are on the crystal's structure and ground state.", "In our tests on oxides of divalent Mn or Ni, the gap in r²SCAN with a U was mostly too narrow, by up to 1.8 eV.", "r²SCAN+U can choose the wrong magnetic order, or give one to a crystal that really has none."], "caution": "Some of these results are doubtful; see the notes after them.", "structure": {"cell": {"a": 5.697, "b": 6.635, "c": 5.319}, "sites": [["Zn", "4a", 0.0792, 0.1253, 0], ["Mn", "4a", 0.0839, 0.6244, 0.0004], ["O", "4a", 0.0765, 0.1184, 0.6285], ["O", "4a", 0.0907, 0.6318, 0.613]], "relaxed_in": "r²SCAN+U (U = 1.7 eV on Mn)", "starting_structure": "a calculated one from the Alexandria database"}, "values": {"spontaneous_polarisation_μC_per_cm2": 81.3, "switching_barrier_upper_bound_meV_per_atom": 39.5, "polar_well_depth_upper_bound_meV_per_atom": 37.4, "ideal_switching_field_upper_bound_MV_per_cm": 18.0, "its_components_along_the_axes_μC_per_cm2": {"c": -81.3}, "quanta_between_branches_μC_per_cm2": {"c": 42.4}, "shifts_along_the_polarisation_Å": {"Zn": 0.64, "Mn": 0.64, "O1": -0.04, "O2": 0.04}, "reference_band_gap_eV": 0.37, "reference_energy_above_the_crystal_meV_per_atom": 37.4, "reference_structure": {"space_group": "Pnma", "cell": {"a": 6.051, "b": 4.477, "c": 7.095}, "sites": [["Zn", "4c", 0.0779, 0.25, 0.1252], ["Mn", "4c", 0.0844, 0.25, 0.624], ["O", "4c", 0.4092, 0.25, 0.1327], ["O", "4c", 0.4249, 0.25, 0.6186]]}}, "ground_state": {"method": "r²SCAN+U", "program": "dft", "energy_above_hull_meV_per_atom": 9, "magnetic_order": "antiferromagnetic"}, "notes_on_the_results": {"notes": ["The path has a hump, 70% of the way from the crystal to the reference. It may be far smaller or absent on a better path, and another route could be easier. Without the hump, the barrier would be the reference's own height.", "The path has a gap at every point that was calculated.", "The search went on to far references, which take a large shear, or a shift of over 1.2 Å for some atom or 0.56 Å as a root mean square. Their paths' values are printed only for comparison, since a real crystal may well not switch by so long a route.", "A far one, in space group I4_1/amd, lies 55.9 meV per atom above the crystal. Its unrelaxed path's barrier is 119 meV per atom, and it carries 81.3 μC/cm².", "A far one, in space group P2/c, lies 206 meV per atom above the crystal. It gives no polarisation, since it came out with no gap, or one under 0.15 eV, which in a magnet may be a failing of the calculation."]}, "run_times": {"this_property": ["r²SCAN+U relaxation, 6 runs (16 atoms, spin-polarised): from 15 s (96 k-points, 2 steps) to 30 s (200 k-points, 5 steps) on 16 vCPUs (AMD EPYC), summing to 2.4 min.", "r²SCAN+U single point, 2 runs (16 atoms, spin-polarised): 14 s (200 k-points) and 29 s (490 k-points) on 16 vCPUs (AMD EPYC).", "r²SCAN+U single point, 2 runs (spin-polarised): 12 s (8 atoms, 432 k-points) and 24 s (16 atoms, 216 k-points) on 4 vCPUs (AMD EPYC).", "r²SCAN+U single point with band energies, 3 runs (spin-polarised): from 17 s (16 atoms, 200 k-points, bands at 24 k-points) to 32 s (16 atoms, 200 k-points, bands at 143 k-points) on 16 vCPUs (AMD EPYC), summing to 66 s.", "r²SCAN+U single point with band energies (8 atoms, 432 k-points, bands at 6 k-points, spin-polarised): 14 s on 4 vCPUs (AMD EPYC).", "r²SCAN+U single point with Berry-phase polarisation, 2 runs (16 atoms, spin-polarised): 26 s (144 k-points) and 38 s (120 k-points) on 4 vCPUs (AMD EPYC).", "r²SCAN+U single point with Berry-phase polarisation, 16 runs (16 atoms, spin-polarised): from 11 s to 22 s (both of those: 144 k-points) on 16 vCPUs (AMD EPYC), summing to 4.7 min.", "The learned potential PET-OMat, screening of polarisation-switching paths (16 atoms, 6 paths): 21 s on 4 vCPUs (Intel Xeon).", "Together these used 2.5 vCPU-hours."]}}